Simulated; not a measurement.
{"formula": "BiGaO3", "space_group": "Pmc2_1", "property": "orbital make-up of the electronic states", "method": {"name": "r²SCAN, with Löwdin's projections of the states", "program": "our DFT code", "known_error": "In our tests on 61 crystals, our DFT code and VASP agreed within 0.05 eV on a centre and 1 point on a share nine times in ten, but another choice of orbitals often changes a share by 10 to 60% of itself, and typically moves a centre by 0.1 eV, or by 0.3 for an early metal's d and 0.7 for a metal's p."}, "notes": ["Our DFT code projects the states on free atoms' orbitals, made orthogonal by Löwdin's method, and our own script averages over energy, so counts and shares are approximate.", "A shell's centre is the mean energy of the middle 80% of its filled states, over all its element's atoms, and its marks are the means around their 10% and 90% points. Its count includes its share of the bonds, so a formally empty shell has one too.", "What a shell has below the lowest energy that is counted, as in the 2s bands of N, O and F, is left out, so its count can be short.", "Energies are from the valence-band top, and states are counted down to −12 eV, or −17 for Bi 6s and Ga 4s. A shell may have gaps between its marks, so its centre is a mean and needn't be a level. Weight in a distant band can pull a mark far out, and the centre too.", "The shares of the highest filled and the lowest empty state are means over any states that are degenerate with them. Those within 0.3 eV can differ, since a flatter band nearby can outweigh that state.", "The rest of the states lies in shells that aren't named, such as most elements' outer s, or in no orbital, as between the atoms.", "These states are calculated without spin–orbit coupling, which would split Bi 6p.", "The remaining notes are on the crystal's structure and ground state.", "With spin–orbit coupling a gap in r²SCAN is usually too narrow, so it needn't be nearer the real one than the gap without."], "caution": "The crystal's structure or ground state is in some doubt; see the notes after the results.", "values": {"filled_shells": {"Bi 6s": {"electrons_per_atom": 1.7, "centre_eV": -8.2, "lower_mark_eV": -9.6, "upper_mark_eV": -1.0}, "Bi 6p": {"electrons_per_atom": 1.3, "centre_eV": -3.36, "lower_mark_eV": -4.9, "upper_mark_eV": -1.1}, "Ga 4s": {"electrons_per_atom": 0.5, "centre_eV": -5.96, "lower_mark_eV": -7.8, "upper_mark_eV": -3.8}, "Ga 4p": {"electrons_per_atom": 0.8, "centre_eV": -3.91, "lower_mark_eV": -6.5, "upper_mark_eV": -1.8}, "O 2p": {"electrons_per_atom": 5.0, "centre_eV": -2.5, "lower_mark_eV": -5.6, "upper_mark_eV": -0.8}}, "shares_within_0.3_eV_of_the_valence_band_top_percent": {"O 2p": 75, "Bi 6s": 15, "Bi 6p": 8, "the rest": 2}, "shares_within_0.3_eV_of_the_conduction_band_bottom_percent": {"Bi 6p": 64, "O 2p": 14, "Ga 4p": 4, "Bi 6s": 3, "Ga 4s": 1, "the rest": 14}, "shares_of_the_highest_filled_state_percent": {"O 2p": 72, "Bi 6s": 18, "Bi 6p": 9, "the rest": 1}, "shares_of_the_lowest_empty_state_percent": {"Bi 6p": 66, "O 2p": 12, "Ga 4p": 4, "Bi 6s": 3, "the rest": 15}}, "structure": {"cell": {"a": 3.641, "b": 5.855, "c": 6.032}, "sites": [["Bi", "2a", 0, 0.1735, 0], ["Ga", "2b", 0.5, 0.3084, 0.4327], ["O", "2a", 0, 0.2294, 0.3598], ["O", "2b", 0.5, 0.0381, 0.6175], ["O", "2b", 0.5, 0.4377, 0.1147]], "relaxed_in": "r²SCAN", "starting_structure": "a calculated one from the Alexandria database"}, "ground_state": {"method": "r²SCAN", "program": "our DFT code", "energy_above_hull_meV_per_atom": 42, "magnetic_order": "none"}, "notes_on_the_results": {"notes": ["The remaining notes are on the crystal's structure and ground state.", "Another structure of this formula, a measured one (COD 4002370) in space group Pcca, lies 26 meV per atom below the crystal.", "Without spin–orbit coupling, a wide gap in r²SCAN of an oxide of Bi is typically within about 10% of the measured edge of absorption."]}, "run_times": {"this_property": ["Our DFT code, r²SCAN single point with density of states (10 atoms, 140 k-points, 1,350-point k-mesh for the density of states): 22 s on 16 vCPUs (AMD EPYC)."]}}